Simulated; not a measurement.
{"formula": "Ni12Sn3As", "space_group": "P4/mmm", "property": "relaxed structure and formation energy", "method": {"name": "r²SCAN", "program": "dft", "known_error": "On alloys and other crystals with few anions or none in our tests, it missed measured formation enthalpies by 0.05 eV per atom and volumes by 1.5% on average. Its competing phases and elements may have used any of our builds. Put on one zero, their energies agreed within 0.13 meV per atom in nine of ten, but about one magnetic run in fifty ended in another state."}, "notes": ["A learned potential took the relaxation's first steps, and DFT finished it. No distortion of lower symmetry was looked for, except any that an order of spins or orbitals brings, so the crystal may be unstable against one.", "The values with spin–orbit coupling rest on a further run, with no atom moved. All the others leave it out.", "The hull is built from a list of measured and predicted phases of these elements, in the same method. Most of those were relaxed by a learned potential and then loosely by DFT, which in a few left the potential's cell as it was.", "In our tests the cohesive energies of 22 transition metals missed by 0.4 eV per atom on average, and a compound carries its elements' errors in proportion.", "The states at the Fermi level are averaged over about 0.1 eV.", "A label such as Ni1 counts that element's sites, in the structure's order.", "Our list of phases has no other structure of this formula, so none was compared.", "r²SCAN puts grey tin, the reference for Sn, about 0.1 eV per atom too far below white tin, the metal (against the real difference in Mehl et al., arXiv:2010.07168). So a metal's formation energy can be about 0.1 eV too high for each Sn atom, as our fit to measured intermetallics also finds, with a wide scatter. That changes its energy above the hull only where elemental Sn is a competing phase."], "structure": {"cell": {"a": 3.658, "c": 14.577}, "sites": [["Ni", "1a", 0, 0, 0], ["Ni", "1b", 0, 0, 0.5], ["Ni", "2g", 0, 0, 0.2567], ["Ni", "4i", 0, 0.5, 0.1276], ["Ni", "4i", 0, 0.5, 0.3846], ["Sn", "1c", 0.5, 0.5, 0], ["Sn", "2h", 0.5, 0.5, 0.254], ["As", "1d", 0.5, 0.5, 0.5]], "relaxed_in": "r²SCAN", "before_relaxation": {"source": "a calculated one from the Alexandria database", "space_group": "P4/mmm", "cell": {"a": 3.703, "c": 14.751}, "sites": [["Ni", "1a", 0, 0, 0], ["Ni", "1b", 0, 0, 0.5], ["Ni", "2g", 0, 0, 0.2565], ["Ni", "4i", 0, 0.5, 0.1277], ["Ni", "4i", 0, 0.5, 0.3844], ["Sn", "1c", 0.5, 0.5, 0], ["Sn", "2h", 0.5, 0.5, 0.2541], ["As", "1d", 0.5, 0.5, 0.5]]}}, "values": {"formation_energy_eV_per_atom": -0.13, "energy_above_hull_meV_per_atom": 22, "cohesive_energy_eV_per_atom": 4.41, "band_gap_eV": 0.0, "states_at_fermi_level_per_eV_per_atom": 0.35, "unenhanced_sommerfeld_coefficient_mJ_per_K2_per_mol_of_atoms": 0.81, "density_g_per_cm3": 9.66, "volume_Å3_per_atom": 12.19, "magnetic_order": "none", "formation_energy_with_spin_orbit_eV_per_atom": -0.129, "band_gap_with_spin_orbit_eV": 0.0, "states_at_fermi_level_with_spin_orbit_per_eV_per_atom": 0.34, "dimensions_of_bonding": 3, "is_polar": false, "nearest_neighbours_Å": {"Ni–As": 2.49, "Ni–Ni": 2.49, "Ni–Sn": 2.59}, "neighbours": {"Ni1, Ni3 and Ni4": "4 Sn at 2.59 to 2.61 Å and 8 Ni at 2.59 to 2.62 Å [cuboctahedron]", "Ni2": "8 Ni at 2.49 Å and 4 As at 2.59 Å", "Ni5": "8 Ni (2 at 2.49, 4 at 2.59 and 2 at 2.61 Å), 2 As at 2.49 Å and 2 Sn at 2.64 Å", "Sn1 and Sn2": "12 Ni at 2.59 to 2.64 Å [cuboctahedron]", "As": "12 Ni (8 at 2.49 and 4 at 2.59 Å) [AsNi₁₂ cuboctahedron]"}, "shortest_distances_of_other_pairs_Å": {"Sn–Sn": 3.66}, "lowest_mixture_of_other_formulas": [{"formula": "Ni5SnAs", "space_group": "P4/mmm", "share_of_atoms": 0.438, "formation_energy_eV_per_atom": -0.193, "structure_is_from": "OQMD"}, {"formula": "Ni3Sn2", "space_group": "Pnma", "share_of_atoms": 0.312, "formation_energy_eV_per_atom": -0.215, "structure_is_from": "the Materials Project"}, {"formula": "Ni", "share_of_atoms": 0.25}], "energy_above_that_mixture_meV_per_atom": 22}, "notes_on_the_results": {"notes": ["Through its 4 As, Ni2 shares edges with 12 Ni, and corners with 20 Ni (Ni–As–Ni 121 to 180°). Through its 2 As, Ni5 shares edges with 3 Ni, and corners with 16 Ni (Ni–As–Ni 63 to 180°). That count leaves out Sn.", "The formation energy is relative to ferromagnetic fcc Ni, grey Sn and black As (not its usual form).", "The relaxed crystal is itself among the listed phases, one from Alexandria.", "No lower state came from starting with parallel or opposed spins."]}, "run_times": {"relaxation_and_ground_state": ["The learned potential PET-OMat, first guess at the structure, which DFT may not use (16 atoms): 9 s on 4 vCPUs (Intel Xeon).", "r²SCAN single point, 8 runs (16 atoms): from 20 s (196 k-points, light settings) to 75 s (196 k-points, spin-polarised, light settings) on 4 vCPUs (Intel Xeon), summing to 6.5 min.", "r²SCAN single point, 3 runs: from 23 s (16 atoms, 196 k-points, spin-polarised, light settings) to 40 s (32 atoms, 98 k-points, spin-polarised, light settings) on 16 vCPUs (Intel Xeon), summing to 91 s.", "r²SCAN relaxation (16 atoms, 196 k-points, 6 steps): 19 s on 16 vCPUs (Intel Xeon).", "r²SCAN single point with band energies (16 atoms, 256 k-points, bands at 130 k-points): 9 s on 16 vCPUs (AMD EPYC).", "r²SCAN single point with density of states (16 atoms, 98 k-points, 784-point k-mesh for the density of states): 8 s on 16 vCPUs (AMD EPYC).", "r²SCAN+SOC single point with density of states (16 atoms, 98 k-points, 784-point k-mesh for the density of states): 66 s on 16 vCPUs (Intel Xeon).", "Together these used 78 vCPU-minutes."]}}